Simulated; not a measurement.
{"property": "adsorption energy", "adsorbate": "ZrCl4", "adsorbate_name": "zirconium tetrachloride", "adsorbate_formula": "Cl4Zr", "surface": "bare amorphous InGaZnO₄", "series": ["Adsorption of compounds of Zr on bare amorphous InGaZnO₄, changing the ligands", "Adsorption of the compounds MCl4 on bare amorphous InGaZnO₄, changing the central atom M"], "definition": "The energy of the slab with one adsorbate, less those of the relaxed clean slab and the free adsorbate, so that a negative one means binding. It has no zero-point, thermal or spin–orbit term.", "method": "Plane-wave PAW DFT, with a dipole correction and Gaussian smearing of 0.01 eV, extrapolated to none. r²SCAN+rVV10 relaxed the slabs at a cutoff of 570 eV with the Γ point. rev-vdW-DF2, RPBE-D3, HSE06-D3 and ωB97M-V are self-consistent single points on those structures, at 510 eV (570 for ωB97M-V). D3 is the dftd3 library's, with zero damping for RPBE and Becke–Johnson damping for HSE06. The free adsorbate is in a box, at Γ. The DFT code's cutoffs are the middle of a smooth edge, and its single points have its search for lower electronic states. The slab's runs have no spin, and that with the adsorbate was tested for a magnetic state.", "slab": "The slab was cut from a glass that the learned potential PET-MAD-S 1.6 quenched from the melt, and that r²SCAN+rVV10 relaxed to zero stress. Its lower part is held, and carries three split water molecules. That potential placed the water, and annealed the slab, and r²SCAN+rVV10 then chose among several forms. Its cell has 51 O, 12 Zn, 12 In, 12 Ga and 6 H, and one adsorbate on one side, which is 0.86 per nm².", "search": "The learned potential PET-MAD with D3 and another learned potential proposed poses from 208 starts and 48 further moves. DFT took a few steps in 7 trials, and went on to relax 2. The search was for the whole molecule, and didn't look for its reactions, whose products may lie much lower. Starts were put in contact, so a barrier may lie between the gas and a structure here.", "known_errors": "Against 25 measured energies of small molecules on bare MgO, TiO₂ and ZnO, r²SCAN+rVV10 passed our check. It missed them by 0.12 eV on average (20% of their mean), always binding too strongly, and changes between like cases by 0.08 eV (23%). The other methods' errors in the energies were 9% in rev-vdW-DF2, 17% in RPBE-D3, 24% in HSE06-D3 and 19% in ωB97M-V. None of those adsorbates had Cl or Zr, so this case counts as unchecked. In 76 adsorptions of molecules on silicon and, less often, its oxide and nitride, mostly weak ones, the mean differences from our values corrected to CCSD(T) were 8% (0.05 eV) for r²SCAN+rVV10, 10% for rev-vdW-DF2, 12% for ωB97M-V, 15% for RPBE-D3 and 17% for HSE06-D3. In 70 random cases, two searches that were at least as thorough as this one differed by over 0.05 eV in five (by up to 1.2 eV, or about 50%), and in a sixth only one of them found a minimum with the molecule whole. So a lower structure is missed in a few per cent or more. In 25 cases, 1.3 to 2 times the area moved the energy by 0.02 eV on average (1%), and 0.19 at most. In 27 cases on nine crystalline faces, a slab half as thick again moved it by 0.01 eV on average (1%) and 0.08 at most, but on rutile TiO₂(110) the thickness moved it by up to 0.3 eV (12%). ", "notes": ["This is one patch of 1.2 nm² of one glass, whose sites differ from each other and from other patches'."], "adsorption_energy_eV": {"r²SCAN+rVV10": -3.76, "rev-vdW-DF2": -3.14, "RPBE-D3": -2.79, "HSE06-D3": -3.85, "ωB97M-V": -3.93}, "agreement": "The 5 functionals agree on the sign. They span 1.14 eV, or 30% of r²SCAN+rVV10's value.", "log10_of_the_desorption_rate_per_s": {"about": "Only an estimate, which takes the binding energy for the barrier. Its prefactor of 1e16 per second is assumed, and could be off by two or three powers of ten. Each 0.1 eV of error in the energy is about another, and r²SCAN+rVV10 mostly binds too strongly, so the true rate is probably higher, and may lie outside the range. A reaction may come first.", "150 °C": {"r²SCAN+rVV10": -29, "range_over_the_functionals": [-31, -17]}, "300 °C": {"r²SCAN+rVV10": -17, "range_over_the_functionals": [-19, -9]}}, "in_r²SCAN+rVV10": {"geometry": {"about": "A bond here is a distance within 0.4 Å of the sum of two covalent radii, or 0.3 Å with H.", "binding": "Its Zr is bonded to 2 O of the surface; 1 of its Cl is bonded to 1 Zn of the surface; 1 of its Cl is bonded to 1 In of the surface; 1 of its Cl is bonded to 1 Ga of the surface.", "bonds_to_the_surface": {"adsorbate Zr (which had bonds to 4 Cl) to surface O (which had bonds to 1 Ga and 1 In)": {"ang": [2.01], "bond_index_ICOBI": [0.77]}, "adsorbate Zr (which had bonds to 4 Cl) to surface O (which had bonds to 1 Ga, 1 In and 1 Zn)": {"ang": [2.25], "bond_index_ICOBI": [0.41]}, "adsorbate Cl (which had bonds to 1 Zr) to surface Zn (which had bonds to 3 O)": {"ang": [2.3], "bond_index_ICOBI": [0.23]}, "adsorbate Cl (which had bonds to 1 Zr) to surface In (which had bonds to 4 O)": {"ang": [2.57], "bond_index_ICOBI": [0.45]}, "adsorbate Cl (which had bonds to 1 Zr) to surface Ga (which had bonds to 4 O)": {"ang": [2.59], "bond_index_ICOBI": [0.33]}}, "height_of_its_lowest_Cl_over_the_outermost_O_ang": 0.61, "its_most_changed_bonds_free_and_adsorbed_ang": {"Zr–Cl": [[2.323, 2.622], [2.323, 2.569], [2.323, 2.462], [2.324, 2.345]]}, "largest_move_in_the_slab_but_for_H_ang": {"O": 0.33}, "shortest_distance_to_its_periodic_images_ang": 6.66}, "parts_of_the_energy_eV": {"straining_the_slab": 1.3, "straining_the_adsorbate": 2.42, "joining_the_two_in_those_shapes": -7.48}, "rVV10's_term_within_the_whole_eV": -0.58, "bader_charges_e": {"net_on_the_adsorbate's_atoms": 0.01, "at_its_closest_bonds_before_and_after": {"surface O (which had bonds to 1 Ga and 1 In)": [-1.18, -1.28], "adsorbate Zr (which had bonds to 4 Cl)": [2.35, 2.52], "surface O (which had bonds to 1 Ga, 1 In and 1 Zn)": [-1.27, -1.34], "surface Zn (which had bonds to 3 O)": [1.28, 1.26]}}, "dipole_of_the_free_adsorbate_debye": 0.01, "shift_of_the_vacuum_level_on_adsorption_eV": 0.37, "vibrations": {"about": "Harmonic and unscaled. The slab is fixed but for atoms bonded to the adsorbate (unless 6.5 or more times as heavy as their partner), so some modes are partly the slab's. The zero-point change is with all of it fixed. The adsorbed list has only modes with over 12% of their kinetic energy on the adsorbate, so it may lack the Zr–O stretching against the surface, in which mostly the slab's lighter atom moves. Modes against the surface are rough, and those under 100 cm⁻¹ aren't listed.", "free_per_cm": [425, 423, 422, 373, 105, 104, 104], "adsorbed_per_cm": [424, 388, 356, 321, 295, 265, 254, 244, 234, 230, 199, 192, 180, 174, 133, 128, 114, 112, 105], "change_of_zero_point_energy_on_adsorption_eV": 0.04}, "other_relaxed_structures": [{"binding": "Its Zr is bonded to 3 O of the surface; 2 of its Cl are each bonded to 1 Zn of the surface; 1 of its Cl is bonded to 1 In of the surface.", "closest_bonds": ["adsorbate Zr (which had bonds to 4 Cl) to surface O (which had bonds to 1 Ga and 1 In), 2.04 Å", "adsorbate Zr (which had bonds to 4 Cl) to surface O (which had bonds to 1 Ga, 1 In and 1 Zn), 2.21 Å"], "energy_from_the_same_zero_eV": -3.14}], "structure": {"about": "In Å, from the slab's nearest atom, with z along the outward normal.", "cell_ang": [[10.829, 0.0, 0.0], [0.318, 10.751, 0.0], [0.0, 0.0, 32.0]], "adsorbate": ["Zr -1.13 -1.51 0.70", "Cl -1.89 -3.96 0.82", "Cl 1.21 -2.71 0.71", "Cl -3.35 -0.46 0.61", "Cl -1.05 -1.19 3.02"], "nearest_atoms_of_the_slab": ["O 0.00 0.00 0.00", "O -1.64 -1.78 -1.48", "Zn -2.08 -3.73 -1.46", "In 1.74 -0.84 -0.96", "Ga -2.88 -0.39 -1.93", "O -2.17 1.31 -1.59", "O 1.10 -2.23 -2.34", "O -4.59 -0.86 -2.27", "Zn 1.29 -4.09 -2.14", "O -0.72 -4.90 -2.28", "O -3.92 -3.85 -2.00", "Ga -0.33 1.35 -1.23", "O -4.00 -6.64 -0.20", "O 3.60 -0.25 -0.74", "O 1.97 -5.73 -1.45", "Zn 0.27 -6.38 -1.24", "Ga -4.38 -5.59 -1.65"]}}, "orbital_levels_from_the_vacuum_eV": {"about": "A thin slab's edges differ from a thick crystal's, and may be those of either face. An empty level within 1.2 eV of the vacuum is left out.", "r²SCAN+rVV10": {"clean_slab_over_the_whole_zone": {"highest_filled": -7.22, "lowest_empty": -5.28}, "free_adsorbate": {"highest_filled": -8.67, "lowest_empty": -3.37}, "with_the_adsorbate_on_the_mesh": {"highest_filled": -7.69, "lowest_empty": -5.66, "shares_of_those_on_the_adsorbate": [0.01, 0.01]}}, "HSE06": {"clean_slab_over_the_whole_zone": {"highest_filled": -8.01, "lowest_empty": -4.99}, "free_adsorbate": {"highest_filled": -9.3, "lowest_empty": -3.11}, "with_the_adsorbate_on_the_mesh": {"highest_filled": -8.56, "lowest_empty": -5.38, "shares_of_those_on_the_adsorbate": [0.01, 0.01]}}}, "runs_below": "They are those on the slab with its adsorbate, and any that ran out of memory. The references' had like inputs, and are left out with their warnings. The first steps were stopped after six on purpose, which the DFT code can call a failure.", "run_times": ["relaxations with a learned potential, and not DFT (98 atoms): 25 s on one shared H100.", "search for poses with the learned potential PET-MAD-S 1.6.0 and D3 (98 atoms): 1,034 s on 16 vCPUs (AMD EPYC).", "r²SCAN+rVV10 first steps from several poses in the DFT code, 2 runs (98 atoms): 235 to 286 s each on 8 vCPUs (AMD EPYC).", "r²SCAN+rVV10 relaxation, 2 runs (98 atoms): 44 to 92 s each on 8 vCPUs (AMD EPYC).", "r²SCAN+rVV10 forces at displaced structures, for vibrations, in the DFT code (98 atoms): 1,804 s on 8 vCPUs (AMD EPYC).", "r²SCAN+rVV10 single point, 2 runs (98 atoms): 108 to 268 s each on 8 vCPUs (AMD EPYC).", "rev-vdW-DF2 and RPBE single points (98 atoms): 48 s on 8 vCPUs (AMD EPYC).", "HSE06 single point (98 atoms): 16 s on one H200.", "ωB97M-V single point (98 atoms): 19 s on one H200."]}